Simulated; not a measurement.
{"formula": "YBiO3", "space_group": "R3c", "property": "point defect", "of": {"defect": "interstitial Y"}, "method": {"name": "HSE06 supercell at one k-point, with the atoms held where r²SCAN left them after a search in PBEsol, and corrected for its size", "program": "VASP 6.6.1, with our DFT code for the band gap and the permittivities, and pydefect 0.10.1 for the correction"}, "notes": ["Charges from +3 to +1 were calculated, in a supercell of 60 atoms whose images lie 10.5 Å apart. There, at one mean-value k-point, away from Γ, VASP relaxed nine defect structures with PBEsol, and then, with r²SCAN, the best at each charge that the defect held. A relaxation stops, often at its first step in the second functional, once it is predicted to gain under 4 meV more in the first or 8 meV in the second, and that gain is counted. One that runs out of steps may have up to 50 meV left. The size correction (after Kumagai and Oba) uses a static permittivity of 21 to 26 by axis.", "Only its likeliest places were calculated, so a lower one may have been missed. Only the nearest neighbours are listed, so longer bonds may be left out.", "In such a compound of Bi, HSE06's gap may be too wide as well as too narrow, and the levels' depths err with it.", "The remaining notes are on the crystal's structure and ground state.", "With spin–orbit coupling a gap in r²SCAN is usually too narrow, so it needn't be nearer the real one than the gap without."], "caution": "Some of these results are doubtful; see the notes after them.", "values": {"host_band_gap_eV": 4.3, "stable_charges": null, "transition_levels": [{"charges": "+3/+1", "above_valence_band_eV": 2.61, "below_conduction_band_eV": 1.69}, {"charges": "+1/0", "above_valence_band_eV": null, "below_conduction_band_eV": null}]}, "structure": {"cell": {"a": 6.055, "c": 15.025}, "sites": [["Y", "6a", 0, 0, 0], ["Bi", "6a", 0, 0, 0.2119], ["O", "18b", 0.0464, 0.2907, 0.1118]], "relaxed_in": "r²SCAN", "starting_structure": "a calculated one from the Materials Project"}, "ground_state": {"method": "r²SCAN", "program": "our DFT code", "energy_above_hull_meV_per_atom": 65, "magnetic_order": "none"}, "notes_on_the_results": {"notes": ["VASP then ran HSE06 on three of the defect's structures and on the perfect cell, with the atoms held. Those are the states that were stable in r²SCAN or might become so, and the hybrid hasn't tested any other charge. The valence-band top is the perfect cell's highest level, moved by r²SCAN's step from its k-point to the true top, and the gap of 4.3 eV is HSE06's by our DFT code. These values leave out spin–orbit coupling, which narrows the ground state's gap by 0.46 eV.", "The study in r²SCAN has these doubts. A separate search, for the crystal's doping limits, found this defect lower, with a formation energy at the valence-band top of −2.89 eV at a charge of +4. So which charges are stable isn't settled, nor is any level or energy that this undercuts. The hybrid ran only on its structures, so a level beside a charge of +4 isn't settled here either.", "As the Fermi level rises through the gap, the defect's charge seems to go from +3 to +1, then 0. (+3/+1) lies 2.61 eV above the valence-band top and 1.69 eV below the conduction-band bottom. It takes more than one electron at once, but there the charge +2 lies 0.09 eV higher, so near that a negative U isn't shown. (+1/0) isn't settled: at a charge of 0, its electron might trap itself in so polar a crystal, and no distortion that would trap it was calculated. It isn't known whether the defect can turn negative.", "Counting from the valence-band top, the study from r²SCAN's energies, in the same gap, has (+3/+2) at 2.69 eV; (+2/+1) at 2.80 eV; (+1/0) not settled.", "At a charge of +3, it has 6 O at 2.23 to 2.44 Å, and one Bi atom has moved 0.8 Å away from it. At a charge of +1, it has 5 O at 2.15 to 2.38 Å, and one Bi atom has moved 1.7 Å away from it.", "The remaining notes are on the crystal's structure and ground state.", "Another structure of this formula, one built by analogy in space group C2/c, lies 14 meV per atom below the crystal.", "Without spin–orbit coupling, a wide gap in r²SCAN of an oxide of Bi is typically within about 10% of the measured edge of absorption."], "on_the_method": {"known_error": "This sort of defect wasn't checked systematically, but donors' levels deeper than 0.1 eV were 0.3 eV from measured ones on average, and anion vacancies' 0.5 eV."}}, "run_times": {"this_property": ["Our DFT code, r²SCAN single point (10 atoms, 4×4×4 k-mesh): 9 s on 4 vCPUs (Intel Xeon Platinum 8488C).", "Our DFT code, HSE06 single point with band energies (10 atoms, 3×3×3 k-mesh, bands at 4 k-points): 24 s on 16 vCPUs (AMD EPYC).", "Our DFT code, r²SCAN single point with band energies (10 atoms, 5×5×5 k-mesh, bands at 4 k-points): 8 s on 4 vCPUs (AMD EPYC).", "Our DFT code, r²SCAN DFPT Γ-point phonons, permittivity and Born charges with their ground state (10 atoms, 4×4×4 k-mesh, further k-points of its own for the field's response): 20 s on 16 vCPUs (AMD EPYC).", "pydefect, finite-size charge corrections, 15 runs: 2 to 3 s each on 4 vCPUs, summing to 32 s.", "Its runs, timed or not, include those on the perfect crystal, and the semilocal search for the defect's structures."]}}